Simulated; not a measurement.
{"formula": "Zr5Fe6Al", "space_group": "Immm", "property": "plasma frequency and Fermi velocity", "method": {"name": "r²SCAN", "program": "The DFT code and BoltzTraP2 26.3.1", "known_error": "In our tests on 28 metals, its plasma frequencies missed the measured ones by 13% in the median and were mostly too high, most of all in the magnets Fe and FeSn, at 1.7 and 2.6 times the measured."}, "notes": ["BoltzTraP2 interpolated the bands from 454 irreducible k-points. The sums over the Fermi surface are at 300 K, without spin–orbit coupling. The plasma frequency is Drude's, unscreened. All electrons are taken to have one mean free path λ, which isn't calculated. Correlations that make electrons heavier are left out.", "These are the figures of the magnetic order that is given, and can change much with that order.", "The remaining notes are on the crystal's structure and ground state.", "r²SCAN puts the magnetic metals Cr, Fe and Co too low in energy beside many of their compounds, so one that has been made can seem unstable, most of all where that element is among its competing phases.", "r²SCAN can give a metal moments that are too large, or that the real one lacks, and can choose the wrong order."], "caution": "The crystal's structure or ground state is in some doubt; see the notes after the results.", "values": {"plasma_frequency_eV": 3.66, "rms_fermi_velocity_1e5_m_per_s": 3.25, "resistivity_times_mean_free_path_1e-16_ohm_m2": 13.2, "lowest_plasma_frequency_eV": 3.34, "highest_plasma_frequency_eV": 4.13, "resistivity_times_mean_free_path_along_best_axis_1e-16_ohm_m2": 10.6, "resistivity_times_mean_free_path_along_worst_axis_1e-16_ohm_m2": 14.9, "spin_polarisation_of_current_percent": 19}, "structure": {"cell": {"a": 4.498, "b": 6.372, "c": 13.695}, "sites": [["Zr", "2a", 0, 0, 0], ["Zr", "4i", 0, 0, 0.3438], ["Zr", "4j", 0.5, 0, 0.1709], ["Fe", "4h", 0, 0.2557, 0.5], ["Fe", "8l", 0, 0.2514, 0.164], ["Al", "2d", 0.5, 0, 0.5]], "relaxed_in": "r²SCAN", "starting_structure": "a guess, made by putting other elements into a known structure and scaling its cell"}, "ground_state": {"method": "r²SCAN", "program": "dft", "energy_above_hull_meV_per_atom": 196, "magnetic_order": "ferrimagnetic", "kind_of_order_is_decided_in_this_method": false}, "notes_on_the_results": {"notes": ["The plasma frequency is 4.13 eV along b, 3.46 along a and 3.34 along c, with a root mean square of 3.66.", "The resistivity times λ is 10.6 × 10⁻¹⁶ Ω m² along b, 14.9 along c and 14.9 along a, with a harmonic mean of 13.2.", "The mean plasma frequency is 2.83 eV for the majority spin and 2.33 eV for the minority spin, which add in squares. In these sums the two spins have 0.29 and 0.51 states per eV and atom, with root-mean-square velocities of 4.19 and 2.59 × 10⁵ m/s. With one relaxation time, the current's spin polarisation is 19%, in favour of the majority spin.", "The remaining notes are on the crystal's structure and ground state.", "The magnetic order is undecided, since the lowest states are too close to rank with confidence."]}, "run_times": {"this_property": ["r²SCAN single point with band energies, 5 runs (12 atoms, 480 k-points, spin-polarised): from 29 s (bands at 77 k-points) to 63 s (bands at 320 k-points) on 16 vCPUs (AMD EPYC), summing to 3.6 min.", "BoltzTraP2, band interpolation and Boltzmann transport, 3 runs (12 atoms): from 4 s (18 bands, 77 irreducible k-points) to 6 s (17 bands, 454 irreducible k-points) on 4 vCPUs (AMD EPYC), summing to 15 s.", "Together these used 59 vCPU-minutes."]}}